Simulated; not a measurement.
{"formula": "Mg2TiO4", "space_group": "P4_122", "property": "piezoelectric response", "method": {"name": "r²SCAN, from the Berry phases and stresses of strained cells, the Born charges and the vibrations at Γ, at 0 K", "program": "dft", "known_error": "In our tests of r²SCAN on three crystals like wurtzite, d₃₃ was 2 to 20% from the measured one, and a soft crystal's coefficients, or those whose electrons' and atoms' parts largely cancel, can be much further off."}, "notes": ["The coefficients are the independent ones of one domain, in Voigt's notation, with x along a and y in the plane of a and b. e is for a held strain, and d for a free crystal.", "The remaining notes are on the crystal's structure and ground state.", "In a wide-gap oxide of Ti, V, Nb, Ta, Mo or W, the gap in r²SCAN is typically 0 to 15% below the measured edge of absorption, by our tests."], "caution": "Some of these results are doubtful; see the notes after them.", "values": {"largest_longitudinal_e_C_per_m2": 0.0, "largest_longitudinal_d_pC_per_N": 0.0, "largest_shear_d_pC_per_N": 0.6, "size_of_hydrostatic_d_pC_per_N": 0.0, "largest_longitudinal_g_mV_m_per_N": 0.0, "largest_thickness_coupling_k2_percent": 0.0, "largest_shear_thickness_coupling_k2_percent": 0.0, "largest_clamped_film_e31f_C_per_m2": 0.06, "largest_harvesting_figure_GPa": 0.0, "e_C_per_m2": {"e14": -0.06}, "d_pC_per_N": {"d14": -0.6}, "elastic_constants_GPa": {"C11": 284, "C12": 72.2, "C13": 127, "C33": 222, "C44": 108, "C66": 50.7}}, "structure": {"cell": {"a": 5.978, "c": 8.395}, "sites": [["Mg", "4a", 0, 0.2484, 0], ["Mg", "4c", 0.2521, 0.2521, 0.375], ["Ti", "4b", 0.5, 0.2365, 0], ["O", "8d", 0.0265, 0.2627, 0.7523], ["O", "8d", 0.2607, 0.4831, 0.9834]], "relaxed_in": "r²SCAN", "starting_structure": "a calculated one from the Materials Cloud three-dimensional crystals database, as copied in the data set Massive Atomic Diversity"}, "ground_state": {"method": "r²SCAN", "program": "dft", "energy_above_hull_meV_per_atom": 5, "magnetic_order": "none"}, "notes_on_the_results": {"notes": ["Its symmetry allows a shear response alone, and no longitudinal one. Of e₁₄, +0.01 comes from the electrons with the atoms held, and −0.07 from the atoms' shifts, to which the vibration at 325 cm⁻¹ (56% O and 39% Mg, by kinetic energy) gives −0.10.", "A plate's most nearly longitudinal thickness vibration has a coupling k² of under 0.1%, however the plate is cut. A shear thickness vibration's k² is under 0.1% in any cut.", "In a film that its substrate holds in the plane, the transverse coefficient e₃₁,f, which is the charge on its faces for a stretch in the plane, is up to 0.06 C/m² in size, with the film's normal along (x, y, z) = (0.36, 0.93, 0.11). The harvesting figure e₃₁,f²/ε is under 0.1 GPa.", "The largest shear coefficient of any cut is 0.6 pC/N in size, with the field along any direction normal to c, and the shear in the plane normal to the field. The crystal isn't polar, so an equal pressure on all sides gives no polarisation.", "No total e here reaches 0.1 C/m², and two programs' values can differ by 0.02 C/m², so e and the figures that follow from it are rough."]}, "run_times": {"this_property": ["r²SCAN DFPT Γ-point phonons, permittivity and Born charges with their ground state (28 atoms, 36 k-points): 5.8 min on 16 vCPUs (AMD EPYC).", "r²SCAN single point with Berry-phase polarisation, 3 runs (28 atoms, 75 k-points): 39 to 52 s each on 4 vCPUs (AMD EPYC), summing to 2.4 min.", "r²SCAN single point with Berry-phase polarisation, 2 runs (28 atoms, 75 k-points): 26 to 71 s each on 16 vCPUs (AMD EPYC).", "Together these used 2.1 vCPU-hours."]}}